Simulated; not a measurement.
{"formula": "LaCuOSe", "space_group": "P4/nmm", "property": "relaxed structure and formation energy", "method": {"name": "r²SCAN", "program": "dft", "known_error": "On compounds other than oxides and halides in our tests, it missed measured formation enthalpies by 0.06 eV per atom and volumes by 1.6% on average. Its competing phases and elements may have used one too. Put on one zero, their energies agreed within 0.13 meV per atom in nine of ten, but about one magnetic run in fifty ended in another state."}, "notes": ["A learned potential took the relaxation's first steps, and DFT finished it. No distortion of lower symmetry was looked for, except any that an order of spins or orbitals brings, so the crystal may be unstable against one.", "The hull is built from a list of measured and predicted phases of these elements, in the same method. Most of those were relaxed by a learned potential and then loosely by DFT, which in a few left the potential's cell as it was.", "In our tests the cohesive energies of 22 transition metals missed by 0.4 eV per atom on average, and a compound carries its elements' errors in proportion.", "The formation energy is relative to double hcp La, fcc Cu, O₂ molecules and trigonal Se.", "Our list of phases has no other structure of this formula, so none was compared.", "r²SCAN puts Cu's and Ag's filled d levels too high, so such a compound's gap is typically 0.6 to 1.1 eV too narrow, and can close."], "structure": {"origin_choice": 2, "cell": {"a": 4.057, "c": 8.815}, "sites": [["La", "2c", 0.25, 0.25, 0.3596], ["Cu", "2a", 0.75, 0.25, 0], ["O", "2b", 0.75, 0.25, 0.5], ["Se", "2c", 0.25, 0.25, 0.8331]], "relaxed_in": "r²SCAN", "before_relaxation": {"source": "a measured one from the Crystallography Open Database", "space_group": "P4/nmm", "origin_choice": 2, "cell": {"a": 4.067, "c": 8.798}, "sites": [["La", "2c", 0.25, 0.25, 0.3602], ["Cu", "2a", 0.75, 0.25, 0], ["O", "2b", 0.75, 0.25, 0.5], ["Se", "2c", 0.25, 0.25, 0.8302]]}}, "values": {"formation_energy_eV_per_atom": -2.223, "energy_above_hull_meV_per_atom": 0, "cohesive_energy_eV_per_atom": 5.52, "band_gap_eV": 1.84, "gap_is_direct": true, "least_direct_gap_eV": 1.84, "density_g_per_cm3": 6.81, "volume_Å3_per_atom": 18.14, "magnetic_order": "none", "dimensions_of_bonding": 3, "is_polar": false, "nearest_neighbours_Å": {"La–O": 2.38, "Cu–Se": 2.51}, "neighbours": {"La": "4 O at 2.38 Å and 4 Se at 3.33 Å", "Cu": "4 Se at 2.51 Å and 4 Cu at 2.87 Å [CuSe₄ tetrahedron]", "O": "4 La at 2.38 Å", "Se": "4 Cu at 2.51 Å and 4 La at 3.33 Å"}, "shortest_distances_of_other_pairs_Å": {"La–Cu": 3.76, "La–La": 3.79}, "lowest_mixture_of_other_formulas": [{"formula": "La2O2Se", "space_group": "P-3m1", "share_of_atoms": 0.625, "formation_energy_eV_per_atom": -3.395, "structure_is_from": "the Materials Project"}, {"formula": "Cu3Se2", "space_group": "P-42_1m", "share_of_atoms": 0.312, "formation_energy_eV_per_atom": -0.191, "structure_is_from": "the Materials Project"}, {"formula": "Cu", "share_of_atoms": 0.062}], "energy_above_that_mixture_meV_per_atom": -41}, "measured": ["Measured at an unlisted temperature: a = 4.067 Å and c = 8.798 Å (Ueda and Hosono, Thin Solid Films 411, 115, 2002; COD 1532344). The relaxed volume is 0.3% smaller. In the measured cell, the relaxed fractional coordinates put every atom within 0.03 Å of its measured place.", "The measured band gap is 2.89 eV, the peak of the free exciton's emission, at 300 K, by photoluminescence, on an epitaxial film, taken here to be of the form with space group P4/nmm (Hiramatsu et al., Journal of Applied Physics, 2003).", "The measured binding energy of the exciton is about 0.05 eV, by optical spectroscopy, on an epitaxial film (Hiramatsu et al., Applied Physics Letters, 2003).", "A measured gap includes the effects of vibrations and of spin–orbit coupling, which usually narrow it, and an optical one is lower again by the exciton's binding. Where the gap is indirect, a value that isn't said to be direct or indirect may be the lowest direct gap.", "Measured: band gap 2.82 eV (tetragonal, direct).", "Measured: band gap 2.8 eV (ZrCuSiAs type).", "Measured: band gap 2.8 eV (powder, diffuse reflectance absorption edge).", "Measured: band gap 2.8 eV (direct).", "Measured: volume 18.19 Å³/atom (diffraction)."], "notes_on_the_results": {"notes": ["Through its 4 O and 4 Se, La shares faces with 4 La, edges with 4 La and 4 Cu, and corners with 4 La and 8 Cu. Through its 4 Se, Cu shares edges with 4 La and 4 Cu, and corners with 8 La and 4 Cu (Cu–Se–Cu 108°).", "The relaxed crystal is itself among the listed phases, one from the Materials Project, and the Materials Project or the COD lists a sample in its space group.", "No moments survive from a start with parallel spins.", "The band gap is direct, at Γ."]}, "run_times": {"relaxation_and_ground_state": ["r²SCAN single point, 2 runs (8 atoms): 7 s (64 k-points, spin-polarised) and 8 s (294 k-points) on 4 vCPUs (AMD EPYC).", "r²SCAN relaxation (8 atoms, 64 k-points, 5 steps): 7 s on 4 vCPUs (AMD EPYC).", "r²SCAN single point with band energies, 2 runs (8 atoms, 64 k-points): 5 s (bands at 3 k-points) and 16 s (bands at 63 k-points) on 4 vCPUs.", "Together these used 2.9 vCPU-minutes."]}}